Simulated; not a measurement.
{"formula": "SeS", "space_group": "P2_12_12_1", "property": "band gap", "method": {"name": "HSE06, without phonons or spin–orbit coupling, but for the values that name the coupling", "program": "dft", "known_error": "In our tests on 150 semiconductors to which it gave 1 to 4 eV, HSE06 missed the measured gap by 0.3 eV on average, and was up to about 1 eV too narrow in ionic ones."}, "notes": ["HSE06's band edges were sought on its k-mesh, at points where the ground state's bands lie at or near their edges, and where its own levels pointed to a narrower gap. So a place that symmetry doesn't fix is usually taken from those bands, and is only rough.", "Coordinates of k are in the reciprocal axes of the conventional cell."], "caution": "The crystal's structure or ground state is in some doubt; see the notes after the results.", "structure": {"cell": {"a": 7.356, "b": 6.777, "c": 8.402}, "sites": [["Se", "4a", -0.0025, 0.1759, 0.0736], ["Se", "4a", 0.3114, 0.7745, 0.1034], ["S", "4a", 0.2485, 0.5708, 0.3108], ["S", "4a", 0.2463, 0.0648, 0.2009]], "relaxed_in": "r²SCAN+rVV10", "starting_structure": "a calculated one from the Alexandria database"}, "values": {"band_gap_eV": 2.1, "gap_type": "indirect", "valence_top_at": "near k = (0.44, 0, 0)", "conduction_bottom_at": "Γ", "least_direct_gap_eV": 2.22, "least_direct_gap_at": "Γ", "band_gap_with_spin_orbit_eV": 2.08}, "ground_state": {"method": "r²SCAN+rVV10", "program": "dft", "energy_above_hull_meV_per_atom": 56, "band_gap_eV": 1.41, "magnetic_order": "none"}, "notes_on_the_results": {"notes": ["The gap with spin–orbit coupling is HSE06's, less the 0.02 eV that the coupling takes from the gap in r²SCAN on this structure.", "The remaining notes are on the crystal's structure and ground state.", "The crystal's relaxation moved far from the starting structure.", "Another structure of this formula, one built by analogy with a form of TeSe, in space group P1, lies 14 meV per atom below the crystal."]}, "run_times": {"this_property": ["HSE06 single point with band energies (16 atoms, 32 k-points, bands at 2 k-points): 47 s on 16 vCPUs (AMD EPYC).", "r²SCAN single point, 2 runs (16 atoms): 11 s (24 k-points) and 31 s (96 k-points) on 4 vCPUs (AMD EPYC).", "r²SCAN single point with band energies (16 atoms, 24 k-points, bands at 54 k-points): 17 s on 16 vCPUs (AMD EPYC).", "r²SCAN single point with band energies, 2 runs (16 atoms, 24 k-points): 19 s (bands at 12 k-points) and 24 s (bands at 15 k-points) on 4 vCPUs (AMD EPYC).", "r²SCAN+SOC single point with band energies (16 atoms, 24 k-points, with a search for the band edges over many further k-points): 2.1 min on 16 vCPUs (AMD EPYC).", "Together these used 57 vCPU-minutes.", "Of these, the runs added for a study of the band edges with spin–orbit coupling (methods run: r²SCAN, r²SCAN+SOC) used 44 vCPU-minutes.", "A calculation may also rest on runs that weren't added for it."]}}